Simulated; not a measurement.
{"formula": "GeSi2As3", "space_group": "C2/m", "property": "spin–orbit splittings at the band edges", "method": {"name": "r²SCAN with spin–orbit coupling", "program": "dft", "known_error": "In our tests on 11 semiconductors with no atom heavier than tellurium, r²SCAN's split-off energies were typically 5% under the measured ones (in Carrier and Wei, arXiv:cond-mat/0403409), while its gaps are usually too narrow, and its spin splittings have had only one test against measurement (Sakano et al., arXiv:1205.3005)."}, "notes": ["The bands, and so the gap, were made self-consistent with spin–orbit coupling, with no atom moved.", "The crystal has an inversion, which with time reversal keeps every level twofold, so no band's spins are split.", "Coordinates of k are in the reciprocal axes of the conventional cell."], "caution": "The crystal's structure or ground state is in some doubt; see the notes after the results.", "structure": {"cell": {"a": 16.197, "b": 3.702, "c": 9.669, "beta": 106.38}, "sites": [["Ge", "4i", 0.1322, 0, 0.416], ["Si", "4i", 0.2384, 0, 0.2878], ["Si", "4i", 0.4344, 0, 0.9093], ["As", "4i", 0.1492, 0, 0.0469], ["As", "4i", 0.1652, 0, 0.6791], ["As", "4i", 0.4656, 0, 0.6804]], "relaxed_in": "r²SCAN+rVV10", "starting_structure": "a calculated one from the Open Quantum Materials Database"}, "values": {"r²SCAN_gap_without_the_coupling_eV": 1.02, "r²SCAN_gap_with_the_coupling_eV": 1.01, "valence_top_at": "near k = (0.98, 0.03, −0.19)", "conduction_bottom_at": "near k = (0, 0.35, 0.5)", "valence_spin_splitting_meV": 0, "valence_spin_splitting_coefficient_α_eV_Å": 0, "conduction_spin_splitting_meV": 0, "conduction_spin_splitting_coefficient_α_eV_Å": 0}, "ground_state": {"method": "r²SCAN+rVV10", "program": "dft", "energy_above_hull_meV_per_atom": 7, "magnetic_order": "none"}, "notes_on_the_results": {"notes": ["Without the coupling, neither edge is a threefold level that lies clear of the other bands, so no split-off energy is given.", "The remaining notes are on the crystal's structure and ground state.", "The crystal lies 7 meV per atom above another structure of this formula, one from OQMD in space group C2/m too but with its atoms arranged differently.", "At its size, the gap in r²SCAN+rVV10 is typically 20 to 40% too narrow, by our tests, and can be under half the real one."]}, "run_times": {"this_property": ["r²SCAN single point, 2 runs (12 atoms): 9 s (36 k-points) and 17 s (144 k-points) on 4 vCPUs (AMD EPYC).", "r²SCAN single point with band energies (12 atoms, 36 k-points, bands at 90 k-points): 12 s on 16 vCPUs (AMD EPYC).", "r²SCAN single point with band energies, 2 runs (12 atoms, 36 k-points): 14 s (bands at 52 k-points) and 16 s (bands at 30 k-points) on 4 vCPUs (AMD EPYC).", "r²SCAN+SOC single point with band energies (12 atoms, 36 k-points, with a search for the band edges over many further k-points): 15 s on 16 vCPUs (AMD EPYC).", "Together these used 11 vCPU-minutes."]}}